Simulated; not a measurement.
{"formula": "RbV(HPO3)2", "space_group": "Cmc2_1", "property": "refractive index and optical absorption", "method": {"name": "r²SCAN+U by independent particles, moved to HSE06's gap, without excitons, local fields, phonons or spin–orbit coupling", "program": "dft", "known_error": "We have no test on magnets, and in our tests on 54 other crystals with direct gaps over 1.2 eV, it missed the refractive index measured below the gap by 3% on average."}, "notes": ["The onsets share the error of HSE06's gap. In our tests on seven magnetic oxides of Ti or V, HSE06's gap was 0.9 to 2.2 eV wider than the measured one.", "Coordinates of k are in the reciprocal axes of the conventional cell.", "The remaining notes are on the crystal's structure and ground state.", "In our tests on oxides, the gap in r²SCAN with a U missed measured ones by 0.5 eV on average, and was about as often too wide as too narrow.", "r²SCAN+U can choose the wrong magnetic order, or give one to a crystal that really has none.", "With a U, an order of the d orbitals can distort a crystal far more than it really does."], "caution": "Some of these results are doubtful; see the notes after them.", "structure": {"cell": {"a": 5.333, "b": 9.34, "c": 12.702}, "sites": [["Rb", "4a", 0, 0.1642, 0], ["V", "4a", 0, 0.1682, 0.2944], ["H", "4a", 0, 0.1671, 0.5598], ["H", "4a", 0, 0.498, 0.7391], ["P", "4a", 0, 0.1661, 0.6702], ["P", "4a", 0, 0.4977, 0.8486], ["O", "4a", 0, 0.0095, 0.7011], ["O", "4a", 0, 0.3476, 0.3879], ["O", "8b", 0.2354, 0.4177, 0.8868], ["O", "8b", 0.2377, 0.2461, 0.7015]], "relaxed_in": "r²SCAN+U (U = 1 eV on V)", "starting_structure": "a calculated one from the Materials Cloud three-dimensional crystals database, as copied in the data set Massive Atomic Diversity"}, "values": {"refractive_index_at_long_wavelengths": 1.65, "electronic_permittivity": 2.72, "refractive_index_at_589_nm": 1.67, "refractive_index_at_589_nm_by_polarisation": {"along a": 1.71, "along b": 1.68, "along c": 1.62}, "birefringence_at_long_wavelengths": 0.073, "birefringence_at_589_nm": 0.084, "abbe_number": 36, "onset_of_direct_absorption_at_1_per_μm_eV": 3.29, "onset_above_band_gap_eV": 0.35, "onset_of_direct_absorption_at_10_per_μm_eV": 5.16, "direct_absorption_at_589_nm_per_μm": 0, "efficiency_of_an_ideal_solar_cell_0.5_μm_thick_by_direct_absorption_percent": 2.5}, "ground_state": {"method": "r²SCAN+U", "program": "dft", "energy_above_hull_meV_per_atom": 0, "magnetic_order": "ferromagnetic", "kind_of_order_is_decided_in_this_method": false}, "notes_on_the_results": {"notes": ["Every transition is moved up by 1.67 eV, which makes the least direct gap 2.96 eV, as in HSE06. That is also its band gap, to within 0.02 eV.", "The transition across r²SCAN+U's least direct gap, at the zone-boundary point k = (0, 1, 0), is forbidden or nearly so: its Kane energy 2|p|²/m is under 0.01 eV. The first transition at that point whose mean Kane energy is 1 eV or more lies 2.23 eV higher.", "Direct absorption that is under 1 per μm, but can still matter in a thick piece, begins at the least direct gap of 2.96 eV.", "Some polarisation reaches 1 per μm at 3.08 eV, but from 3.82 to 4.69 eV none does, and only at 4.98 eV do they all. By axis, it is first reached at 3.08 eV along a, 3.28 eV along b and 4.98 eV along c. In between, the strongest absorption falls back to 0.00 per μm, at 3.98 eV.", "Up to 10 eV, the mean ε₂, smoothed, has peaks of 0.25 at 3.6 eV, 0.64 at 5.3 eV, 0.68 at 6.5 eV and 1.9 at 9.0 eV.", "Sunlight (AM1.5G) offers 2.2 mA/cm² above the band gap of 2.95 eV, of which a film 500 nm thick on a mirror, with no reflection at its front, absorbs 1.1. With only the radiative loss of a perfect absorber with that gap, a film's efficiency would be 2.5%. That is as uncertain as the absorption near the edge.", "The shift exceeds the gap that it corrects, so the strength of the absorption near the edge is uncertain. Where that absorption is strong, the index is uncertain too, even at long wavelengths. In a magnet one shift for all transitions is crude, and those within an ion's own shell, which colour many such crystals, are missing.", "A weaker band lies below the main absorption, and the onset at 1 per μm may be either's.", "The remaining notes are on the crystal's structure and ground state.", "The crystal's relaxation began in space group P6_3mc with 24 atoms in the primitive cell, and didn't keep that symmetry.", "The magnetic order is undecided, since the lowest states are too close to rank with confidence.", "The gap depends on the order: in r²SCAN+U and on the same k-points, another state, with opposed spins and no net moment, has a gap that is 0.32 eV wider."]}, "run_times": {"this_property": ["HSE06 single point (24 atoms, 32 k-points, spin-polarised): 71 s on 16 vCPUs (AMD EPYC).", "r²SCAN+U single point with independent-particle optics, 2 runs (24 atoms, 128 k-points, spin-polarised): 57 s (1 k-point for the optics, 41 empty bands) and 8.7 min (80 empty bands) on 16 vCPUs (AMD EPYC).", "Together these used 2.9 vCPU-hours."]}}